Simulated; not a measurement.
{"formula": "Ba5Ge2N6", "space_group": "C2/c", "property": "band gap under pressure", "method": {"name": "r²SCAN, from cells of slightly less and more volume with the shape and atoms relaxed, at 0 K", "program": "dft", "known_error": "In our tests of r²SCAN on nine mostly stiff crystals without moments, the gap's dE/d ln V was on average 1.0 eV from the measured one and its dE/dP 7 meV per GPa, though a soft crystal's error per GPa can be many times that."}, "notes": ["The remaining notes are on the crystal's structure and ground state.", "The gap in r²SCAN is typically 20 to 30% too narrow, by our tests."], "caution": "Some of these results are doubtful; see the notes after them.", "structure": {"cell": {"a": 10.649, "b": 7.02, "c": 14.287, "beta": 99.68}, "sites": [["Ba", "4e", 0, 0.1121, 0.25], ["Ba", "8f", 0.0532, 0.231, 0.993], ["Ba", "8f", 0.1561, 0.4275, 0.7117], ["Ge", "8f", 0.2248, 0.3672, 0.4248], ["N", "8f", 0.063, 0.4536, 0.3753], ["N", "8f", 0.1494, 0.0616, 0.6469], ["N", "8f", 0.214, 0.0881, 0.4426]], "relaxed_in": "r²SCAN", "starting_structure": "a calculated one from the Materials Project"}, "values": {"gap_slope_with_pressure_meV_per_GPa": null, "gap_slope_with_log_volume_eV": null, "least_direct_gap_slope_with_log_volume_eV": -2.75, "hydrostatic_bulk_modulus_GPa": 65.2}, "ground_state": {"method": "r²SCAN", "program": "dft", "energy_above_hull_meV_per_atom": 7, "band_gap_eV": 1.64, "magnetic_order": "none"}, "notes_on_the_results": {"notes": ["With 2% less and more volume (steps of 0.02 in ln V), and the shape and atoms relaxed, the pressure changes by +1.37 and −1.23 GPa, which is a bulk modulus of 65.2 GPa. Each 1% of volume changes a by 0.21%, b by 0.64% and c by 0.12%, and the angles too.", "The r²SCAN gap changes by +48 meV when squeezed and by −57 meV when stretched. Those make no single slope, as the top of the valence bands moves to another k-point when squeezed. The squeezed side alone gives a dE/d ln V of −2.41 eV and the stretched side −2.85, and neither counts as a result.", "The least direct gap changes by +54 meV when squeezed and by −56 meV when stretched, so its dE/d ln V is −2.75 eV and its dE/dP is 42.2 meV per GPa."]}, "run_times": {"this_property": ["r²SCAN relaxation in a fixed cell, 9 runs (26 atoms, 96 k-points): from 21 s (3 steps) to 82 s (5 steps) on 16 vCPUs, summing to 6.1 min.", "r²SCAN single point with band energies, 3 runs (26 atoms, 24 k-points, bands at 38 k-points): 16 to 18 s each on 16 vCPUs (Intel Xeon), summing to 50 s.", "Together these used 1.8 vCPU-hours."]}}